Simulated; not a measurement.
{"formula": "TiNb6Mn2", "space_group": "C2/m", "property": "orbital make-up of the electronic states", "method": {"name": "r²SCAN, with Löwdin's projections of the states", "program": "our DFT code", "known_error": "In our tests on 61 crystals, our DFT code and VASP agreed within 0.05 eV on a centre and 1 point on a share nine times in ten, but another choice of orbitals often changes a share by 10 to 60% of itself, and typically moves a centre by 0.1 eV, or by 0.3 for an early metal's d and 0.7 for a metal's p."}, "notes": ["Our DFT code projects the states on free atoms' orbitals, made orthogonal by Löwdin's method, and our own script averages over energy, so counts and shares are approximate.", "A shell's centre is the mean energy of the middle 80% of its filled states, over all its element's atoms, and its marks are the means around their 10% and 90% points. Its count includes its share of the bonds, so a formally empty shell has one too.", "Energies are from the Fermi level, and states are counted down to −12 eV, or −17 for Ti 3d and Nb 4d. A shell may have gaps between its marks, so its centre is a mean and needn't be a level. Weight in a distant band can pull a mark far out, and the centre too.", "Densities of states are of both spins, and are converged to about 5%, except beside narrow peaks and in dips. Those at the Fermi level are averaged over about 0.1 eV, so beside a steep edge they take in its tail.", "The rest of the states lies in shells that aren't named, such as most elements' outer s, or in no orbital, as between the atoms. Most metals' empty p shells aren't projected on, so their neighbours' counts and shares take in part of that weight.", "The remaining notes are on the crystal's structure and ground state.", "r²SCAN can give a metal moments that are too large, or that the real one lacks, and can choose the wrong order."], "structure": {"cell": {"a": 10.092, "b": 3.307, "c": 9.611, "beta": 108.48}, "sites": [["Ti", "2a", 0, 0, 0], ["Nb", "4i", -0.0083, 0, 0.3264], ["Nb", "4i", 0.325, 0, 0.1088], ["Nb", "4i", 0.3318, 0, 0.4456], ["Mn", "4i", 0.3395, 0, 0.7786]], "relaxed_in": "r²SCAN", "starting_structure": "a calculated one from the Alexandria database"}, "values": {"filled_shells": {"Ti 3d": {"electrons_per_atom": 2.8, "centre_eV": -1.54, "lower_mark_eV": -3.3, "upper_mark_eV": -0.3}, "Nb 4d": {"electrons_per_atom": 4.3, "centre_eV": -1.86, "lower_mark_eV": -3.6, "upper_mark_eV": -0.4}, "Mn 3d": {"electrons_per_atom": 5.6, "centre_eV": -2.43, "lower_mark_eV": -3.5, "upper_mark_eV": -0.7}}, "states_at_the_fermi_level_per_eV_per_atom": 0.99, "mean_states_per_eV_per_atom_in_ranges_from_the_fermi_level": {"−1.5 to 0 eV": 1.26, "−0.3 to 0 eV": 1.1, "0 to 0.3 eV": 0.92, "0 to 1.5 eV": 0.88}, "shares_at_the_fermi_level_percent": {"Nb 4d": 55, "Mn 3d": 17, "Ti 3d": 13, "the rest": 15}, "states_at_the_fermi_level_per_eV_per_atom_of_its_element": {"Ti 3d": 1.2, "Nb 4d": 0.81, "Mn 3d": 0.77}}, "ground_state": {"method": "r²SCAN", "program": "our DFT code", "energy_above_hull_meV_per_atom": 79, "magnetic_order": "antiferromagnetic"}, "notes_on_the_results": {"notes": ["Within 1.5 eV of the Fermi level the density of states, per eV and atom and averaged over about 0.1 eV, is highest (1.52) at −1.40 eV. Within 1.5 eV of the Fermi level it is lowest (0.65) at the upper end of that range."]}, "run_times": {"this_property": ["Our DFT code, r²SCAN single point with density of states (18 atoms, 484 k-points, 2,800-point k-mesh for the density of states, spin-polarised): 7.7 min on 16 vCPUs (AMD EPYC)."]}}